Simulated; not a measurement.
{"formula": "Ca2ZrTiSi2O10", "space_group": "P-1", "property": "spin–orbit splittings at the band edges", "method": {"name": "r²SCAN with spin–orbit coupling", "program": "dft", "known_error": "In our tests on 11 semiconductors with no atom heavier than tellurium, r²SCAN's split-off energies were typically 5% under the measured ones (in Carrier and Wei, arXiv:cond-mat/0403409), while its gaps are usually too narrow, and its spin splittings have had only one test against measurement (Sakano et al., arXiv:1205.3005)."}, "notes": ["The bands, and so the gap, were made self-consistent with spin–orbit coupling, with no atom moved.", "The crystal has an inversion, which with time reversal keeps every level twofold, so no band's spins are split.", "Coordinates of k are in the reciprocal axes of the conventional cell.", "The remaining notes are on the crystal's structure and ground state.", "In a wide-gap oxide of Ti, V, Nb, Ta, Mo or W, the gap in r²SCAN is typically 0 to 15% below the measured edge of absorption, by our tests."], "structure": {"cell": {"a": 5.415, "b": 5.583, "c": 7.252, "alpha": 104.26, "beta": 102.65, "gamma": 106.41}, "sites": [["Ca", "2i", 0.3373, 0.6684, 0.7041], ["Zr", "1a", 0, 0, 0], ["Ti", "1b", 0, 0, 0.5], ["Si", "2i", 0.323, 0.6858, 0.2556], ["O", "2i", 0.0876, 0.9294, 0.7379], ["O", "2i", 0.0943, 0.6815, 0.3733], ["O", "2i", 0.2724, 0.3915, 0.1113], ["O", "2i", 0.323, 0.8888, 0.1289], ["O", "2i", 0.3894, 0.2396, 0.5691]], "relaxed_in": "r²SCAN", "starting_structure": "a calculated one from the Materials Project"}, "values": {"r²SCAN_gap_without_the_coupling_eV": 3.67, "r²SCAN_gap_with_the_coupling_eV": 3.67, "valence_top_at": "near k = (0.06, 0.4, −0.44)", "conduction_bottom_at": "zone-boundary point k = (0, 0.5, 0)", "valence_spin_splitting_meV": 0, "valence_spin_splitting_coefficient_α_eV_Å": 0, "conduction_spin_splitting_meV": 0, "conduction_spin_splitting_coefficient_α_eV_Å": 0}, "ground_state": {"method": "r²SCAN", "program": "dft", "energy_above_hull_meV_per_atom": 10, "magnetic_order": "none"}, "notes_on_the_results": {"notes": ["Without the coupling, neither edge is a threefold level that lies clear of the other bands, so no split-off energy is given."]}, "run_times": {"this_property": ["r²SCAN+SOC single point with band energies (16 atoms, 60 k-points, with a search for the band edges over many further k-points): 20 s on 16 vCPUs (AMD EPYC)."]}}